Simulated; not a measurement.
{"formula": "Li2Te", "space_group": "Fm-3m", "property": "relaxed structure and ground state", "method": {"name": "SCAN", "program": "VASP 6.6.1", "in_general": "The crystal is relaxed with density functional theory in VASP, a plane-wave PAW code, using SCAN, a meta-GGA functional, with spin. DFT starts from a learned potential's guess (PET-MAD or PET-OMat) where that lies near the starting structure, and from the starting structure too where the guess goes far. A few collinear magnetic orders are tried wherever a moment survives, and the relaxation keeps the starting symmetry unless such an order lowers it. All this is at 0 K, for perfectly ordered crystals, without zero-point energy, spin–orbit coupling, a Hubbard U or long-range dispersion forces. VASP gives the energies, forces and stresses, and our own optimiser moves the atoms and the cell, with the stress corrected for the finite cutoff.", "caveats": ["Spin–orbit coupling, which is left out, may narrow this gap. In our tests on 257 tellurides, pooled over methods from PBE and r²SCAN to hybrids and G₀W₀, it took 0.2 eV off the gap in the median, and up to 0.6."]}, "structure": {"cell": {"a": 6.516}, "sites": [["Li", "8c", 0.25, 0.25, 0.25], ["Te", "4a", 0, 0, 0]], "relaxed_in": "SCAN", "starting_structure": "a measured one from the Crystallography Open Database", "before_relaxation": {"space_group": "Fm-3m", "cell": {"a": 6.504}, "sites": [["Li", "8c", 0.25, 0.25, 0.25], ["Te", "4a", 0, 0, 0]]}}, "values": {"volume_Å3_per_atom": 23.06, "density_g_per_cm3": 3.4, "formation_energy_eV_per_atom": -1.158, "band_gap_eV": 2.91, "least_direct_gap_eV": 3.76, "magnetic_order": "none"}, "measured": ["Measured at an unlisted temperature: a = 6.504 Å (Zintl et al., Zeitschrift für Elektrochemie und angewandte physikalische Chemie 40, 588, 1934; COD 1010875). Cells that old were often given in kX units, and so may be 0.2% too short. The relaxed volume is 0.6% larger."], "notes_on_the_results": {"notes": ["Relaxed Li₂Te: space group Fm-3m, 3 atoms in the primitive cell, 23.06 Å³ per atom, 3.40 g/cm³", "Neighbours: Li has 4 Te at 2.82 Å [LiTe₄ tetrahedron]. Te has 8 Li at 2.82 Å [TeLi₈ cube]. The shortest Li–Li distance is 3.26 Å.", "Formation energy: −1.158 eV per atom, from bcc Li (space group Im-3m) and trigonal Te (space group P3_121).", "Magnetism: no moments survive from a start with parallel spins.", "Band gap (SCAN): 2.91 eV, indirect, from Γ to X. The least direct gap is 3.76 eV, at Γ. Spin–orbit coupling, which is left out, may narrow this gap. In our tests on 257 tellurides, pooled over methods from PBE and r²SCAN to hybrids and G₀W₀, it took 0.2 eV off the gap in the median, and up to 0.6."]}, "run_times": {"this_calculation": ["VASP, SCAN single point, 2 runs (3 atoms): 25 s (4×4×4 k-mesh, spin-polarised, light settings) and 32 s (7×7×7 k-mesh) on 4 vCPUs (AMD EPYC).", "The learned potential PET-OMat, finite-difference Hessian to precondition DFT's relaxation (3 atoms): 8 s on 4 vCPUs (AMD EPYC).", "VASP, SCAN relaxation (3 atoms, 4×4×4 k-mesh, 3 steps): 76 s on 4 vCPUs (AMD EPYC).", "VASP, SCAN single point with band energies (3 atoms, 5×5×5 k-mesh, bands at 65 k-points): 97 s on 4 vCPUs (AMD EPYC).", "Together these used 16 vCPU-minutes."]}}